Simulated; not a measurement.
{"series": "Permittivity and gap: rutile TiO₂ with 2 Sc for Ti and 1 O vacancy in 8 formula units, in the lowest arrangement found, as a (001) film under biaxial strain", "what_changes": "the strain", "about": "These values are gathered from the members' own records, and the series may have further members that aren't given here. A pair of members is compared in the methods that have both. The methods disagree on it if two put it in opposite orders, each by more than any stated margin, and it's otherwise too close to tell if one is within that margin. Signs are counted likewise. A percentage is null where the mean size is within the margin. Agreement between methods doesn't show that they're right.", "quantities": [{"quantity": "1000 over the static permittivity normal to the film", "methods_and_checks": ["DFT in VASP at 0 K, in small ordered cells, from structures that the learned potential PET-MAD proposed. Each functional has its own relaxations. A ferroelectric cell's permittivity is that of one frozen domain. So a dopant or strain that makes it more polar can lower it here, and yet raise it at room temperature, by bringing the Curie point nearer. No such permittivity has a check against measurements. Of the checks against measurements that bear on such cells, r²SCAN+rVV10 passed 1 and missed 4, as the members' records say. It missed the check of changes with doping and alloying. A doped cell is one arrangement in one shape of cell, either of which can decide the sign of a change. Undoped rutile TiO₂ is much too soft here. Its permittivity in r²SCAN+rVV10 is about 270 along a and 440 along c, against a measured 90 and 167 at room temperature, and 115 and 251 at 4 K (Samara and Peercy). So it probably turns polar too readily with strain or dopants. In PBEsol even the stress-free crystal distorts, by its vibration at (½, ½, ¼), which the real one doesn't."], "members": [{"member": "−2%", "note": "As the cell repeats, its added Sc atoms form endless sheets of sites under 4.7 Å apart. By formal charges, its ions' shifts give a polarisation in µC/cm² of 7.3 in r²SCAN+rVV10, 7.9 in PBEsol and 6.1 in the LDA.", "r²SCAN+rVV10": 23.9, "PBEsol": 22.6, "LDA": 24.3}, {"member": "0%", "note": "As the cell repeats, its added Sc atoms form endless sheets of sites under 4.7 Å apart. By formal charges, its ions' shifts give a polarisation in µC/cm² of 7.6 in r²SCAN+rVV10, 8 in PBEsol and 6.5 in the LDA.", "r²SCAN+rVV10": 25.5, "PBEsol": 24.2, "LDA": 25.7}, {"member": "+2%", "note": "As the cell repeats, its added Sc atoms form endless sheets of sites under 4.7 Å apart. By formal charges, its ions' shifts give a polarisation in µC/cm² of 7.6 in r²SCAN+rVV10, 7.5 in PBEsol and 6.7 in the LDA.", "r²SCAN+rVV10": 26.3, "PBEsol": 25.0, "LDA": 26.5}], "agreement": {"margin": 0.4, "all methods": {"on_each_member's_sign": {"agree": 3, "disagree": 0}, "on_each_pair's_order": {"agree": 3, "disagree": 0}}, "PBEsol against r²SCAN+rVV10": {"on_each_member's_sign": {"agree": 3, "disagree": 0}, "on_each_pair's_order": {"agree": 3, "disagree": 0}, "mean_difference": -1.3, "mean_absolute_difference_as_percent_of_the_mean_size": 5.2, "mean_absolute_difference_in_changes_between_members_as_percent_of_their_mean_size": 0.0}, "LDA against r²SCAN+rVV10": {"on_each_member's_sign": {"agree": 3, "disagree": 0}, "on_each_pair's_order": {"agree": 3, "disagree": 0}, "mean_difference": 0.267, "mean_absolute_difference_as_percent_of_the_mean_size": 1.1, "mean_absolute_difference_in_changes_between_members_as_percent_of_their_mean_size": 8.3}}}, {"quantity": "1000 over the mean static permittivity", "methods_and_checks": ["DFT in VASP at 0 K, in small ordered cells, from structures that the learned potential PET-MAD proposed. Each functional has its own relaxations. A ferroelectric cell's permittivity is that of one frozen domain. So a dopant or strain that makes it more polar can lower it here, and yet raise it at room temperature, by bringing the Curie point nearer. No such permittivity has a check against measurements. Of the checks against measurements that bear on such cells, r²SCAN+rVV10 passed 1 and missed 4, as the members' records say. It missed the check of changes with doping and alloying. A doped cell is one arrangement in one shape of cell, either of which can decide the sign of a change. Undoped rutile TiO₂ is much too soft here. Its permittivity in r²SCAN+rVV10 is about 270 along a and 440 along c, against a measured 90 and 167 at room temperature, and 115 and 251 at 4 K (Samara and Peercy). So it probably turns polar too readily with strain or dopants. In PBEsol even the stress-free crystal distorts, by its vibration at (½, ½, ¼), which the real one doesn't."], "members": [{"member": "−2%", "note": "As the cell repeats, its added Sc atoms form endless sheets of sites under 4.7 Å apart. By formal charges, its ions' shifts give a polarisation in µC/cm² of 7.3 in r²SCAN+rVV10, 7.9 in PBEsol and 6.1 in the LDA.", "r²SCAN+rVV10": 27.0, "PBEsol": 26.0, "LDA": 26.6}, {"member": "0%", "note": "As the cell repeats, its added Sc atoms form endless sheets of sites under 4.7 Å apart. By formal charges, its ions' shifts give a polarisation in µC/cm² of 7.6 in r²SCAN+rVV10, 8 in PBEsol and 6.5 in the LDA.", "r²SCAN+rVV10": 26.3, "PBEsol": 25.0, "LDA": 26.6}, {"member": "+2%", "note": "As the cell repeats, its added Sc atoms form endless sheets of sites under 4.7 Å apart. By formal charges, its ions' shifts give a polarisation in µC/cm² of 7.6 in r²SCAN+rVV10, 7.5 in PBEsol and 6.7 in the LDA.", "r²SCAN+rVV10": 21.4, "PBEsol": 19.3, "LDA": 23.1}], "agreement": {"margin": 0.4, "all methods": {"on_each_member's_sign": {"agree": 3, "disagree": 0}, "on_each_pair's_order": {"agree": 2, "disagree": 0, "too_close_to_tell": 1}}, "PBEsol against r²SCAN+rVV10": {"on_each_member's_sign": {"agree": 3, "disagree": 0}, "on_each_pair's_order": {"agree": 3, "disagree": 0}, "mean_difference": -1.47, "mean_absolute_difference_as_percent_of_the_mean_size": 5.9, "mean_absolute_difference_in_changes_between_members_as_percent_of_their_mean_size": 19.6}, "LDA against r²SCAN+rVV10": {"on_each_member's_sign": {"agree": 3, "disagree": 0}, "on_each_pair's_order": {"agree": 2, "disagree": 0, "too_close_to_tell": 1}, "mean_difference": 0.533, "mean_absolute_difference_as_percent_of_the_mean_size": 3.2, "mean_absolute_difference_in_changes_between_members_as_percent_of_their_mean_size": 37.5}}}, {"quantity": "the permittivity between fields of ±1 MV/cm normal to the film", "methods_and_checks": ["DFT in VASP at 0 K, in small ordered cells, from structures that the learned potential PET-MAD proposed. Each functional has its own relaxations. Of the checks against measurements that bear on such cells, r²SCAN+rVV10 passed none and missed 1, as the members' records say. A doped cell is one arrangement in one shape of cell, either of which can decide the sign of a change."], "members": [{"member": "−2%", "note": "As the cell repeats, its added Sc atoms form endless sheets of sites under 4.7 Å apart.", "r²SCAN+rVV10": 41.7, "PBEsol": 44.2, "LDA": 41.0}, {"member": "0%", "note": "As the cell repeats, its added Sc atoms form endless sheets of sites under 4.7 Å apart.", "r²SCAN+rVV10": 39.2, "PBEsol": 41.2, "LDA": 38.8}, {"member": "+2%", "note": "As the cell repeats, its added Sc atoms form endless sheets of sites under 4.7 Å apart.", "r²SCAN+rVV10": 38.0, "PBEsol": 39.9, "LDA": 37.7}], "agreement": {"margin": 1.2, "all methods": {"on_each_member's_sign": {"agree": 3, "disagree": 0}, "on_each_pair's_order": {"agree": 2, "disagree": 0, "too_close_to_tell": 1}}, "PBEsol against r²SCAN+rVV10": {"on_each_member's_sign": {"agree": 3, "disagree": 0}, "on_each_pair's_order": {"agree": 2, "disagree": 0, "too_close_to_tell": 1}, "mean_difference": 2.13, "mean_absolute_difference_as_percent_of_the_mean_size": 5.4, "mean_absolute_difference_in_changes_between_members_as_percent_of_their_mean_size": 16.2}, "LDA against r²SCAN+rVV10": {"on_each_member's_sign": {"agree": 3, "disagree": 0}, "on_each_pair's_order": {"agree": 2, "disagree": 0, "too_close_to_tell": 1}, "mean_difference": -0.467, "mean_absolute_difference_as_percent_of_the_mean_size": 1.2, "mean_absolute_difference_in_changes_between_members_as_percent_of_their_mean_size": 10.8}}}, {"quantity": "the gap, in eV", "methods_and_checks": ["DFT in VASP at 0 K, in small ordered cells, from structures that the learned potential PET-MAD proposed. Each functional has its own relaxations, but for the hybrids and any G₀W₀, which are on the r²SCAN+rVV10 structures. Of the checks against measurements that bear on such cells, HSE06 passed 1 and missed none, as the members' records say. A doped cell is one arrangement in one shape of cell, either of which can decide the sign of a change."], "members": [{"member": "−2%", "note": "As the cell repeats, its added Sc atoms form endless sheets of sites under 4.7 Å apart.", "r²SCAN+rVV10": 2.71, "PBEsol": 2.34, "LDA": 2.29, "HSE06": 3.98, "dielectric-dependent hybrid": 3.9}, {"member": "0%", "note": "As the cell repeats, its added Sc atoms form endless sheets of sites under 4.7 Å apart.", "r²SCAN+rVV10": 2.69, "PBEsol": 2.32, "LDA": 2.26, "HSE06": 3.93, "dielectric-dependent hybrid": 3.88}, {"member": "+2%", "note": "As the cell repeats, its added Sc atoms form endless sheets of sites under 4.7 Å apart.", "r²SCAN+rVV10": 2.7, "PBEsol": 2.35, "LDA": 2.28, "HSE06": 3.93, "dielectric-dependent hybrid": 3.9}], "agreement": {"margin": 0.02, "all methods": {"on_each_member's_sign": {"agree": 3, "disagree": 0}, "on_each_pair's_order": {"agree": 0, "disagree": 0, "too_close_to_tell": 3}}, "PBEsol against r²SCAN+rVV10": {"on_each_member's_sign": {"agree": 3, "disagree": 0}, "on_each_pair's_order": {"agree": 0, "disagree": 0, "too_close_to_tell": 3}, "mean_difference": -0.363, "mean_absolute_difference_as_percent_of_the_mean_size": 13.5, "mean_absolute_difference_in_changes_between_members_as_percent_of_their_mean_size": null}, "LDA against r²SCAN+rVV10": {"on_each_member's_sign": {"agree": 3, "disagree": 0}, "on_each_pair's_order": {"agree": 0, "disagree": 0, "too_close_to_tell": 3}, "mean_difference": -0.423, "mean_absolute_difference_as_percent_of_the_mean_size": 15.7, "mean_absolute_difference_in_changes_between_members_as_percent_of_their_mean_size": null}, "HSE06 against r²SCAN+rVV10": {"on_each_member's_sign": {"agree": 3, "disagree": 0}, "on_each_pair's_order": {"agree": 0, "disagree": 0, "too_close_to_tell": 3}, "mean_difference": 1.25, "mean_absolute_difference_as_percent_of_the_mean_size": 46.2, "mean_absolute_difference_in_changes_between_members_as_percent_of_their_mean_size": null}, "dielectric-dependent hybrid against r²SCAN+rVV10": {"on_each_member's_sign": {"agree": 3, "disagree": 0}, "on_each_pair's_order": {"agree": 0, "disagree": 0, "too_close_to_tell": 3}, "mean_difference": 1.19, "mean_absolute_difference_as_percent_of_the_mean_size": 44.2, "mean_absolute_difference_in_changes_between_members_as_percent_of_their_mean_size": null}}}]}